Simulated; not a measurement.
{"capacitor": "A film of polar (Pca2₁) Hf₀.₅Zr₀.₅O₂ (001), 8 cation planes thick, at the polar bulk's lattice, between HfN(110) electrodes", "model": "It's a periodic stack at 0 K, which starts as one domain with abrupt, coherent interfaces, though the search may move their outermost anions. One slab of the electrode joins the film's top to the next image's bottom, which shorts the capacitor. The cell's area is 79.2 Å², each plane has 6 of the film's cations, and the electrodes are strained onto it. The alloy is one ordered arrangement, with the same composition in every layer, so its gap can differ from a random alloy's. Unless a change is named, the film starts stoichiometric, with each face ending in half of a plane of O, one for each outermost cation. Polarisation is counted from the cubic fluorite's, with every O kept between its two planes of cations.", "method": "Plane-wave PAW DFT in VASP 6.6.1 at 520 eV, with 2 irreducible k-points, Gaussian smearing of 0.15 eV and no spin. For each face the learned potential PET-MAD proposed structures, from a basin-hopping search of the registry and the outermost atoms' places, at one orientation of the electrode. Where it found several low ones, they were ranked by three DFT steps each, in a film of 6 cation planes whose middle was held as in the bulk. The whole stack's atoms and its third cell vector were then relaxed in r²SCAN+rVV10, with PET-MAD proposing the steps. Every other method is a single point on that structure. A barrier is the distance from the Fermi level to the film's band edge, extrapolated to its outermost cations along the straight line of the electrostatic potential at its middle's atoms, whose slope is the field. In a polar (001) fluorite that line is fitted with a tail from each face, which falls to 31% a plane, so its field is the one that the middle would have without the faces' distortions. r²SCAN+rVV10's edges are those of a crystal that repeats the film's middle, on a Γ-centred mesh and without spin–orbit coupling. Each other method's edges are those, moved by its difference from r²SCAN+rVV10 in the bulk. r²SCAN+rVV10, PBEsol, LDA and RPBE, whose gaps are too small, are each self-consistent in the whole stack, as is TASK, whose gap is wider. The values with HSE06's edges keep r²SCAN+rVV10's potential and Fermi level in the stack. The polarisation is the Berry phase of the crystal that repeats the middle, and the displacement field adds the electrons' response to the film's field, by PBEsol's optical permittivity. A layer's offset is null where it lacks a fifth or more of the bulk's anions. A contact is a pair within 1.2 times the sum of its covalent radii, and isn't a bond where anions lie between two metals.", "known_errors": "These ideal interfaces miss our marks against measured ones, which are rough, oxidised and full of defects. Our 52 barriers with HSE06's edges are a mean of 0.6 eV (28%) off, counting three that we couldn't calculate as wholly wrong, and their changes between electrodes 0.47 eV (94%), with 71% of signs right. In GaN the Fermi level always came out too near the valence band, by up to 1.2 eV. In our own tests, HSE06 in the whole stack differed from its edges alone by a mean of 0.15 eV, and by up to 0.7 (25%). An electrode twice as thick moved two stacks' barriers by up to 0.07 eV (3%), and Quantum ESPRESSO matched VASP's PBEsol barriers to a mean of 0.01 eV (under 1%). The barriers' changes on switching also miss our mark. Eight are a mean of 0.7 eV (130%) from measured ones, which is worse than guessing no change. SrRuO₃'s screening length on BaTiO₃ is 2.1 and 3.4 times two measured ones. An electrode twice as thick moved two stacks' changes by 0.05 eV (14 and 10%). Faces of nearly the same energy can have very different barriers, and the search can miss a lower one. Between HfO₂, Hf₀.₅Zr₀.₅O₂ and ZrO₂ on one electrode, beyond the usual shift between those films, 30% of the barriers differed by over 0.25 eV (14% of their mean), and the worst by 2.5 eV, which can reverse the change on switching. So such a difference may come from the face that was found, and not from the film or electrode.", "numerical_checks": "The relaxation took 12 DFT points, and left a largest force of 0.036 eV/Å. With the faces' tails fitted, r²SCAN+rVV10's voltage across the film, as the top's barrier less the bottom's, is -0.57 V, where a plain line gives -0.43. A single point with spin ended with no moment over 0.05 µB. A finer k-mesh moves PBEsol's barriers by up to 0.024 eV (0.6% of its gap), and the voltage across the film from -0.548 to -0.579 V (by 6%).", "doubts": ["The electrode is strained by up to 5.1%.", "Some of these results are doubtful; see the notes after them."], "the_film's_bulk": {"lattice": "stress-free", "atoms_in_its_cell": 12, "that_cell's_r²SCAN+rVV10_edges_A": [5.245, 5.035, 5.057], "angles_deg": [90.0, 90.0, 90.0], "gaps_eV": {"r²SCAN+rVV10": 4.59, "PBEsol": 4.03, "LDA": 3.97, "RPBE": 4.14, "TASK": 5.33, "HSE06": 5.75}, "the_polar_phase's_r²SCAN+rVV10_polarisation_across_the_film_uC_per_cm2": 54.7, "its_PBEsol_optical_permittivity": 5.22}, "the_electrodes": {"crystal": "rock-salt HfN", "face": "HfN(110)", "r²SCAN+rVV10_bulk_a_b_c_A": [4.513, 4.513, 4.513], "principal_strains_to_fit_the_film_percent": [-3.4, -5.1], "atomic_planes": 6, "atoms_in_its_first_plane": {"Hf": 6, "N": 6}}, "on_switching": {"about": "The downward state is the upward one inverted. Each polarity has its own lowest interfaces, so these include any change in their bonding or registry, which a real electrode may not follow. The effective screening length is ε₀ times the barrier's change over the displacement field's, and is negative where that bonding outweighs the imperfect screening.", "either_electrode": {"electron_barrier_with_the_polarisation_pointing_away_less_towards_it_eV": {"r²SCAN+rVV10": 0.57, "PBEsol": 0.55, "LDA": 0.5, "RPBE": 0.51, "TASK": 0.62, "the_methods_agree_in_sign": "yes", "PBEsol_on_a_finer_k-mesh": 0.58}, "r²SCAN+rVV10_effective_screening_length_A": 0.051}}, "polarised_upwards": {"outcome": "It stays polar, with 92% of the bulk's polarisation across its middle.", "between_the_outermost_cation_planes_A": 17.89, "barriers_at_the_bottom_and_top_eV": {"HSE06's edges on r²SCAN+rVV10's line-up": {"for_electrons": [1.23, 0.67], "for_holes": [4.5, 5.07]}, "r²SCAN+rVV10": {"for_electrons": [0.81, 0.24], "for_holes": [3.76, 4.33]}, "PBEsol": {"for_electrons": [0.75, 0.2], "for_holes": [3.26, 3.81]}, "LDA": {"for_electrons": [0.7, 0.2], "for_holes": [3.25, 3.76]}, "RPBE": {"for_electrons": [0.71, 0.21], "for_holes": [3.41, 3.91]}, "TASK": {"for_electrons": [0.89, 0.27], "for_holes": [4.42, 5.04]}, "PBEsol_on_a_finer_k-mesh": {"for_electrons": [0.77, 0.19], "for_holes": [3.23, 3.81]}}, "upward_field_in_the_film_MV_per_cm": {"r²SCAN+rVV10": -3.2, "PBEsol": -3.1, "LDA": -2.8, "RPBE": -2.8, "TASK": -3.5}, "r²SCAN+rVV10_in_the_middle": {"upward_polarisation_of_its_structure_at_no_field_uC_per_cm2": 50.5, "upward_displacement_field_uC_per_cm2": 49.0, "strain_across_the_film_percent": 0.2}, "r²SCAN+rVV10_cation_planes_from_the_bottom": {"height_A": [0.0, 2.64, 5.19, 7.72, 10.25, 12.79, 15.32, 17.89], "cations'_offset_above_their_layer's_anions_A": [null, 0.25, 0.27, 0.27, 0.27, 0.26, 0.21, null], "that_offset_in_the_bulk_A": [0.29, 0.29, 0.29, 0.29, 0.29, 0.29, 0.29, 0.29], "states_at_the_Fermi_level_per_eV_and_cation": [0.13, 0.0064, 0.00083, 0.00048, 0.0032, 0.029, 0.072, 0.21], "nearest_phase_of_each_pair_of_neighbouring_layers": ["polar upwards", "polar upwards", "polar upwards", "polar upwards", "polar upwards", "polar upwards", "polar upwards, but distorted"], "cations'_mean_Bader_charge_e": [2.5, 2.67, 2.67, 2.67, 2.67, 2.66, 2.61, 2.26]}, "r²SCAN+rVV10_interfaces": {"bottom": {"outermost_cations_to_the_electrode's_first_plane_A": 2.89, "that_plane's_buckling_A": 0.35, "outermost_non-metals'_heights_beyond_those_cations_A": {"O": [1.22, 1.25, 1.33, 1.39, 1.39, 1.41]}, "contacts_from_the_film_to_the_electrode": [{"pair": "Zr–N", "per_nm2": 2.5, "shortest_and_mean_A": [2.08, 2.13]}, {"pair": "O–Hf", "per_nm2": 15.1, "shortest_and_mean_A": [2.11, 2.18]}, {"pair": "Zr–Hf", "per_nm2": 11.4, "shortest_and_mean_A": [3.08, 3.38]}, {"pair": "Hf–Hf", "per_nm2": 7.6, "shortest_and_mean_A": [3.1, 3.7]}], "the_film_is_reconstructed_here": "Its outermost cations lie up to 1.4 Å from the bulk's sites, and its atoms under the outermost cations lie up to 0.7 Å from the bulk's sites.", "Bader_charge_of_the_electrode's_nearer_half_e_per_nm2": 3.29, "outermost_non-metals'_mean_Bader_charges_e": {"O": -1.37}, "search": "PET-MAD relaxed 192 structures, and DFT tried 4. In J/m² over the chosen one they had 0.00, 0.01, 0.02, 0.05 in r²SCAN+rVV10, roughly, and 0.00, 0.05, 0.06, 0.07 on PET-MAD."}, "top": {"outermost_cations_to_the_electrode's_first_plane_A": 2.38, "that_plane's_buckling_A": 0.54, "outermost_non-metals'_heights_beyond_those_cations_A": {"O": [0.34, 0.84, 0.88, 0.92, 0.99, 0.99]}, "contacts_from_the_film_to_the_electrode": [{"pair": "O–Hf", "per_nm2": 13.9, "shortest_and_mean_A": [2.06, 2.16]}, {"pair": "Zr–N", "per_nm2": 5.0, "shortest_and_mean_A": [2.19, 2.31]}, {"pair": "Hf–N", "per_nm2": 2.5, "shortest_and_mean_A": [2.32, 2.34]}, {"pair": "Zr–Hf", "per_nm2": 15.1, "shortest_and_mean_A": [2.94, 3.3]}, {"pair": "Hf–Hf", "per_nm2": 11.4, "shortest_and_mean_A": [3.05, 3.41]}], "the_film_is_reconstructed_here": "Its outermost cations lie up to 1.1 Å from the bulk's sites, and its atoms under the outermost cations lie up to 1.0 Å from the bulk's sites.", "Bader_charge_of_the_electrode's_nearer_half_e_per_nm2": 1.63, "outermost_non-metals'_mean_Bader_charges_e": {"O": -1.35}, "search": "PET-MAD relaxed 192 structures, and DFT tried 4. In J/m² over the chosen one they had 0.04, 0.05, 0.04, 0.00 in r²SCAN+rVV10, roughly, and -0.03, -0.02, -0.01, 0.00 on PET-MAD."}}, "r²SCAN+rVV10_structure": {"formula": "O96Hf60Zr24N36", "cell_A": [[5.245, 0.0, 0.0], [0.005, 15.105, 0.0], [1.537, -7.335, 31.352]], "only_these_atoms_are_printed": "those from 0.7 Å inside the outermost cations' planes to 3.7 Å outside", "atoms_x_y_z_A": "N 3.64 3.53 -3.06; N 1.88 6.04 -3.06; N 0.16 1.03 -2.99; N 0.09 8.57 -2.96; Hf 0.15 4.77 -2.92; Hf 1.86 2.33 -2.90; Hf 3.66 7.24 -2.88; Hf 1.84 9.75 -2.86; Hf 0.13 12.37 -2.85; Hf 3.64 14.97 -2.82; N 3.59 11.11 -2.72; N 1.92 13.59 -2.71; O 2.73 8.46 -1.41; O 2.79 1.19 -1.39; O 4.48 5.95 -1.39; O 0.96 11.00 -1.33; O 4.53 13.68 -1.25; O 1.03 3.62 -1.22; Zr 2.78 12.27 -1.20; Hf 5.15 4.84 0.17; Hf 5.21 10.08 0.19; Zr 2.38 2.37 0.20; Zr 2.57 7.43 0.26; Hf 5.00 14.82 0.37; O 3.47 10.97 0.52; Hf 0.30 2.31 17.39; Hf 5.20 12.17 17.39; Zr 2.57 14.99 17.49; Hf 5.20 7.66 18.21; O 1.55 11.38 18.23; Zr 3.19 10.16 18.36; Zr 1.85 4.97 18.49; O 3.52 6.30 18.73; O 1.50 1.16 18.77; O 0.01 3.74 18.81; O 1.65 8.74 18.88; O 3.48 13.92 18.88; N 0.82 6.30 19.92; Hf 0.72 10.31 19.95; N 4.32 8.83 19.99; N 2.54 3.79 20.21; Hf 4.33 4.99 20.30; Hf 2.58 7.54 20.30; Hf 4.21 12.67 20.35; Hf 0.78 2.45 20.40; Hf 2.50 0.02 20.42; N 2.60 11.25 20.45; N 4.25 1.28 20.46; N 0.79 13.84 20.47"}}, "notes_on_the_results": {"doubts": ["In this stack, in PBEsol, LDA and RPBE a band edge at a face is within 0.3 eV of the Fermi level or past it, which may pin those methods there.", "In this stack, the top face's electron barrier hardly rises from PBEsol to r²SCAN+rVV10, though the gap does, so electrons in the film probably pin it, and its value with HSE06's edges may be too high."]}, "run_times": ["r²SCAN+rVV10 relaxation of the film's bulk crystal in VASP (12 atoms): 974 s on 32 vCPUs (AMD EPYC).", "r²SCAN+rVV10, PBEsol, LDA, RPBE, TASK band edges of the film's bulk crystal in VASP (12 atoms): 110 s on 32 vCPUs (AMD EPYC).", "HSE06 band edges of the film's bulk crystal in VASP (12 atoms): 2,856 s on 32 vCPUs (AMD EPYC).", "r²SCAN+rVV10 Berry phases and PBEsol optical permittivity of the film's bulk crystal in VASP (12 atoms): 1,084 s on 32 vCPUs (AMD EPYC).", "r²SCAN+rVV10 relaxation of an electrode's bulk crystal in VASP (8 atoms): 1,082 s on 16 vCPUs (AMD EPYC).", "search for an interface's structure with the learned potential PET-MAD, 2 runs (144 atoms): 738 to 851 s each on 32 vCPUs (AMD EPYC).", "first relaxation of a capacitor with the learned potential PET-MAD, 8 runs (180 to 216 atoms): 17 to 26 s each on 8 vCPUs (AMD EPYC).", "r²SCAN+rVV10 relaxation of a capacitor in VASP, with steps from PET-MAD, 8 runs (180 to 216 atoms): 2,039 to 9,374 s each on 32 vCPUs (AMD EPYC, Intel Xeon).", "r²SCAN+rVV10 single point of a capacitor in VASP, with Bader charges by critic2 (216 atoms): 1,791 s on 32 vCPUs (AMD EPYC).", "PBEsol, LDA, RPBE single points of a capacitor in VASP (216 atoms): 1,904 s on 32 vCPUs (AMD EPYC).", "PBEsol single point of a capacitor in VASP (216 atoms): 1,635 s on 32 vCPUs (Intel Xeon).", "r²SCAN+rVV10 single point of a capacitor with spin in VASP (216 atoms): 4,053 s on 32 vCPUs (AMD EPYC).", "TASK single point of a capacitor in VASP (216 atoms): 963 s on 32 vCPUs (Intel Xeon).", "r²SCAN+rVV10 band edges and Berry phase of a crystal that repeats the film's middle in VASP (12 atoms): 97 s on 32 vCPUs (AMD EPYC)."]}